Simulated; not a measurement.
{"formula": "La4CO3", "space_group": "Cmmm", "property": "band gap", "method": {"name": "HSE06, without phonons or spin–orbit coupling", "program": "dft", "known_error": "In our tests HSE06 closed several narrow gaps, of up to 0.3 eV, and an optical one of 0.75 eV. A zero can also be false where the real crystal has a lower symmetry."}, "notes": ["The calculation keeps the crystal's symmetry, so it could miss a gap that needs orbitals or charges to order, or atoms to pair."], "structure": {"cell": {"a": 7.405, "b": 10.461, "c": 3.733}, "sites": [["La", "4g", 0.2502, 0, 0], ["La", "4j", 0, 0.2518, 0.5], ["C", "2c", 0.5, 0, 0.5], ["O", "2d", 0, 0, 0.5], ["O", "4e", 0.25, 0.25, 0]], "relaxed_in": "r²SCAN", "starting_structure": "a calculated one from the Alexandria database"}, "values": {"band_gap_eV": 0.0}, "ground_state": {"method": "r²SCAN", "program": "dft", "energy_above_hull_meV_per_atom": 7, "band_gap_eV": 0.0, "magnetic_order": "none"}, "run_times": {"this_property": ["HSE06 single point with band energies (8 atoms, 147 k-points, bands at 10 k-points): 23 s on 16 vCPUs (AMD EPYC)."]}}